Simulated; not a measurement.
{"formula": "RbLiMgPo2", "space_group": "I-4m2", "property": "Bader charges", "method": {"name": "r²SCAN+rVV10, with Bader's analysis of the density", "program": "our DFT code", "known_error": "In our tests on over 100 crystals, our DFT code's and VASP's mean charges of an element differed by 0.01 e in the median, and by about 0.3 e at most, in perchlorates, where our DFT code's match a calculation with all the electrons."}, "notes": ["A Bader charge is not an oxidation state: in a salt it's usually smaller, and in an alloy it also counts how the atoms share the space.", "Our own script averages the atoms' charges, and gives any maximum of the density on a bond between two like atoms of a non-metal or metalloid to those atoms.", "The values leave out spin–orbit coupling.", "The remaining notes are on the crystal's structure and ground state.", "Nearly all the compounds of Po from which the hull is built are copies of like elements' compounds, so a missing competing phase is likelier than usual.", "Without spin–orbit coupling, the gap in r²SCAN+rVV10 of a compound of Pb, Bi or Po can be far wider than the real one, as it is in PbTe and Bi₂Te₃.", "With spin–orbit coupling a gap in r²SCAN+rVV10 is usually too narrow, so it needn't be nearer the real one than the gap without."], "structure": {"cell": {"a": 4.662, "c": 15.455}, "sites": [["Rb", "2a", 0, 0, 0], ["Li", "2c", 0, 0.5, 0.25], ["Mg", "2d", 0, 0.5, 0.75], ["Po", "4e", 0, 0, 0.3611]], "relaxed_in": "r²SCAN+rVV10", "starting_structure": "a guess, made by putting other elements into another crystal's structure, with its cell estimated from like compounds, by learned potentials and a fit to DFT's volumes"}, "values": {"mean_charges_e": {"Rb": 0.8, "Li": 0.87, "Mg": 1.56, "Po": -1.61}, "mean_basin_volumes_Å3": {"Rb": 31.2, "Li": 4.0, "Mg": 7.9, "Po": 62.4}}, "ground_state": {"method": "r²SCAN+rVV10", "program": "our DFT code", "energy_above_hull_meV_per_atom": 0, "magnetic_order": "none"}, "run_times": {"this_property": ["Our DFT code, r²SCAN+rVV10 single point with Bader charges (5 atoms, 243 k-points): 22 s on 4 vCPUs (Intel Xeon)."]}}